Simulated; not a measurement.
{"formula": "Li4UO5", "space_group": "I4/m", "property": "point defect", "of": {"defect": "O vacancy", "site": ["O", "8h", 0.0868, 0.7112, 0]}, "method": {"name": "HSE06 supercell at one k-point, with the atoms held where r²SCAN left them after a search in PBEsol, and corrected for its size", "program": "VASP 6.6.1, with our DFT code for the band gap and the permittivities, and pydefect 0.10.1 for the correction", "known_error": "Seven anion vacancies' levels were 0.5 eV from measured ones on average."}, "notes": ["The remaining notes are on the crystal's structure and ground state.", "Where empty 5f levels set the gap, that in r²SCAN can be far narrower than a hybrid functional's, and we haven't tested it against measurement.", "With spin–orbit coupling a gap in r²SCAN is usually too narrow, so it needn't be nearer the real one than the gap without."], "caution": "Some of these results are doubtful; see the notes after them.", "values": {"stable_charges": null, "transition_levels": null}, "structure": {"cell": {"a": 6.689, "c": 4.44}, "sites": [["Li", "8h", 0.1854, 0.4191, 0], ["U", "2a", 0, 0, 0], ["O", "2b", 0, 0, 0.5], ["O", "8h", 0.0868, 0.7112, 0]], "relaxed_in": "r²SCAN", "starting_structure": "a calculated one from the Materials Project"}, "ground_state": {"method": "r²SCAN", "program": "our DFT code", "energy_above_hull_meV_per_atom": 0, "magnetic_order": "none"}, "notes_on_the_results": {"notes": ["Charges from +2 to 0 were calculated, in a supercell of 80 atoms whose images lie 9.5 Å apart. There, at one mean-value k-point, away from Γ, VASP relaxed six defect structures with PBEsol, and then, with r²SCAN, the best at each charge that the defect held. A relaxation stops, often at its first step in the second functional, once it is predicted to gain under 4 meV more in the first or 8 meV in the second, and that gain is counted. One that runs out of steps may have up to 50 meV left. The size correction (after Kumagai and Oba) uses a static permittivity of 13 to 22 by axis. Of two sites it is on the one that is lowest at a charge of +2, by 1.05 eV in PBEsol. Its other charges were started only there, and on another site its levels may differ.", "VASP then ran HSE06 on three of the defect's structures and on the perfect cell, with the atoms held. Those are the states that were stable in r²SCAN or might become so, and the hybrid hasn't tested any other charge. The valence-band top is the perfect cell's highest level, moved by r²SCAN's step from its k-point to the true top, and the gap of 4.0 eV is HSE06's by our DFT code. These values leave out spin–orbit coupling, which narrows the ground state's gap by 0.42 eV.", "Its levels in HSE06 aren't settled, since not every run finished soundly.", "Counting from the valence-band top, the study from r²SCAN's energies, in the same gap, has (+2/+1) at 2.10 eV; (+1/0) at 3.65 eV. Not all of that study's levels are settled.", "These further numbers aren't settled. By HSE06's own states, at +2 and +1, (+2/+1) lies 1.96 eV above the valence-band top.", "The remaining notes are on the crystal's structure and ground state.", "Learned potentials relaxed some other structures of this formula and put them higher, and DFT didn't calculate them, so one may still be lower."]}, "run_times": {"this_property": ["Our DFT code, r²SCAN single point (10 atoms, 96 k-points): 4 s on 4 vCPUs (AMD EPYC).", "Our DFT code, HSE06 single point with band energies (10 atoms, 5×5×5 k-mesh, bands at 5 k-points): 42 s on 16 vCPUs (AMD EPYC).", "Our DFT code, r²SCAN single point with band energies (10 atoms, 7×7×7 k-mesh, bands at 4 k-points): 9 s on 4 vCPUs (AMD EPYC).", "Our DFT code, r²SCAN DFPT Γ-point phonons, permittivity and Born charges with their ground state (10 atoms, 160 k-points, 640-point k-mesh for the field's response in a reduced basis, 1,024-point k-mesh for the sum of the electric susceptibility): 1.9 min on 16 vCPUs (AMD EPYC).", "pydefect, finite-size charge corrections, 8 runs: 2 to 3 s each on 4 vCPUs, summing to 20 s.", "Its runs, timed or not, include those on the perfect crystal, and the semilocal search for the defect's structures."]}}